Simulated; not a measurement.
{"film": "amorphous In–Ga–Zn oxide (In:Ga:Zn = 1:3:6)", "defect": "one H in an oxygen vacancy", "method": "Plane-wave PAW DFT in VASP 6.6.1, with the potentials In_d, Ga_d_GW, Zn, O and H, at 450 eV, in a periodic amorphous cell of about 72 metal atoms, made self-consistent at the one k-point (¼, ¼, ¼). Each run begins with a rough one in PBEsol, which in a charged cell gives a BRMIX warning, as it starts from neutral atoms. Every run is a single point at a structure that r²SCAN relaxed in our DFT code, in a cell that a learned potential had quenched. A defect's structure is a minimum from a search about one site. It needn't be the lowest there, nor its charge the stable one. The cell has one defect for about 100 O, and a uniform background cancels any charge. Its O are matched to the perfect film's by the least movement, which also names any vacant site, and a distance from the defect is from the nearest of that site and its H. r²SCAN and LAK are meta-GGAs, and HSE06 is a screened hybrid. A hyperfine coupling, as ESR or ENDOR sees it, is between the cell's one unpaired electron and a nucleus, with the atoms at rest, scalar relativity and no spin–orbit coupling. It has an isotropic (Fermi contact) part and a dipolar one, and its principal values include both. The core's polarisation is included for O, and left out for the metals. The nuclear g-factors are 5.586 for ¹H, −0.758 for ¹⁷O, 1.231 for ¹¹⁵In, 1.344 for ⁶⁹Ga and 0.350 for ⁶⁷Zn, from PySCF's table. An atom's spin is that within its own sphere, so the atoms' spins add up to less than one, and H's small sphere holds only about 37% of a neutral H atom's. The spread is the share of the atoms over which the spin lies, by the participation ratio of their spins' sizes. The pattern's standard deviation is that in field of all the ESR lines together, resolved splittings included, from the couplings of all the cell's In, Ga and H, taken as those isotopes, over all directions, at a g of 2 and in a much greater field. It isn't one line's width, and where one nucleus gives most of it, ESR may see separate lines. In, Ga and Zn count as bonded to O within 2.65, 2.35 and 2.5 Å, and to H within 2.45, 2.2 and 2.25, and H to O within 1.3.", "film's_making": "The film is modelled by 8 cubic, periodic and stoichiometric cells of 154 atoms, with no surface and no hydrogen of their own. A learned potential cooled each from a melt, at 10 K/ps from 1,900 to 700 K, at no pressure. r²SCAN relaxed the cells to zero pressure, though a cube keeps a shear stress of about 1 GPa, and aged them: it put a vacancy (neutral, and +2) or a proton at each O, or a hydride beside each metal atom, relaxed, undid that and relaxed again, and kept any form that was over 0.04 eV lower with no O–O or metal–metal bond. A wider search can still find lower ones. A sputtered or ALD film isn't made so, and its structure may differ.", "known_errors": "Such a form is almost never the stable one, and many sites have none. Of about 2,100, 99% lay over the mean of the two neighbouring charges in HSE06, and a neutral H atom by 1.7 to 3.2 eV. In eight small radicals in r²SCAN, each element's largest principal values were on average within 3% of those of PySCF with all electrons. In another, whose spin lies in a p orbital of O, r²SCAN's isotropic part there was 50% too large, and HSE06's 4%. At a Zn with spin in its d shell, the core's term that is left out can exceed the isotropic coupling. In six defects' cells in r²SCAN, four k-points moved the largest isotropic coupling by at most 3%, though in three the gap closed, so a larger cell, which wasn't tried, might not hold the electron so. LAK's and HSE06's values are at r²SCAN's structure, and would differ at their own. No second code has repeated a film.", "lab_check": "Against the largest principal values at ten nuclei, of interstitial Zn in ZnSe, H in CaF₂, muonium in MgO and the radicals ZnH, GaO and InO, HSE06's median miss was 5%, with eight within 30%, which passes our bars of 15% and three quarters. r²SCAN's was 5%, and LAK's 6%. But the only Ga and In among them, in GaO and InO, were 46 and 68% too small in HSE06, 30 and 44% in r²SCAN, and 10 and 12% in LAK. We found no measured coupling of a vacancy, or in a film.", "series": "Hyperfine couplings: single H atoms in oxygen vacancies in amorphous In–Ga–Zn oxide (In:Ga:Zn = 1:3:6)", "cell": {"name": "cell 5, site 100, from a later search", "atoms_with_no_defect": "In7 Ga21 Zn42 O84", "side_Å": 12.36, "film's_density_g/cm³": 5.44}, "charge": "0", "hydrogen_is": "H on metal", "metals_about_the_vacant_site_in_the_perfect_film": "GaZn3", "atoms_within_4_Å_of_the_defect_or_described_below,_by_their_numbers_in_this_cell,_xyz_in_Å": "the vacant site: 0.02 -0.33 0.47; H 153: 0.00 0.00 0.00; Zn 32: -0.17 -1.77 0.18; Ga 27: 1.22 0.29 -1.06; O 130: -0.90 -0.88 2.10; O 78: 1.77 -1.59 -0.66; O 80: 1.09 2.23 -0.28; Zn 57: 1.13 -1.19 2.56; O 139: 0.36 0.40 -2.69; O 95: 2.26 0.45 1.94; O 136: -1.93 1.93 -0.90; O 90: -1.03 -2.25 -1.46; Ga 16: 1.61 2.13 1.51; Zn 49: -0.98 0.80 3.23; Ga 18: -0.61 3.08 -0.52; O 124: -0.87 -3.35 1.14; O 149: 3.12 0.57 -1.28; Zn 59: -3.16 1.36 0.45; Zn 34: -2.86 -1.60 -1.27; Ga 21: -1.70 -2.57 2.65; O 116: 0.13 2.49 2.67; Zn 31: -0.68 -1.32 -3.39; O 140: 1.61 -3.07 2.39; O 127: -3.74 -0.65 0.25; O 146: -2.43 -0.54 -2.85; O 84: 0.61 -0.29 4.23; Zn 43: -2.34 1.36 -2.70; O 113: -2.56 1.87 2.26; In 5: 3.82 -1.17 -0.31; Ga 10: -3.87 -1.07 2.11; Zn 47: 5.51 -1.95 1.84; O 98: -2.94 -4.13 2.80", "electrons": "one more than O²⁻, OH⁻, H⁻ and H₂ need", "energy_over_the_mean_of_the_two_neighbouring_charges'_forms_in_HSE06_in_dft,_which_is_positive_if_this_form_is_never_the_stable_one_eV": 1.72, "spin's_spread": {"r²SCAN": 0.044, "LAK": 0.043, "HSE06": 0.039}, "atom_with_the_most_spin_in_its_sphere": {"r²SCAN": "Ga 10", "LAK": "Ga 10", "HSE06": "Ga 10"}, "nuclei,_which_are_any_H_and_the_atoms_with_the_most_spin_or_contact_density": [{"nucleus": "¹H of atom 153", "neighbours_(and_how_many_O_each_metal_has)": "Ga at 1.64 Å (4 O), Zn at 1.78 Å (4 O); nearest O at 2.44 and 2.47 Å", "spin_in_s,_p_and_d": {"r²SCAN": "0.004 0.000 0.000", "LAK": "0.004 0.000 0.000", "HSE06": "0.003 0.000 0.000"}, "isotropic_coupling_MHz": {"r²SCAN": 17.1, "LAK": 13.8, "HSE06": 12.7}, "principal_values_MHz": {"r²SCAN": [15.4, 16.1, 19.8], "LAK": [12.1, 12.8, 16.6], "HSE06": [11.0, 11.6, 15.4]}}, {"nucleus": "⁶⁹Ga of atom 10", "neighbours": "O at 1.86, 1.88 and 1.91 Å; nearest metal Ga at 2.68 Å", "from_the_defect_Å": 4.28, "in_the_perfect_film": "O at 1.82, 1.86, 1.87 and 1.88 Å; nearest metal Zn at 2.98 Å", "moved_from_there_Å": 0.26, "spin_in_s,_p_and_d": {"r²SCAN": "0.113 0.109 0.005", "LAK": "0.120 0.113 0.004", "HSE06": "0.120 0.114 0.008"}, "isotropic_coupling_MHz": {"r²SCAN": 2194, "LAK": 2326, "HSE06": 2300}, "principal_values_MHz": {"r²SCAN": [2125, 2126, 2331], "LAK": [2250, 2251, 2475], "HSE06": [2227, 2228, 2446]}}, {"nucleus": "¹⁷O of atom 130", "neighbours_(and_how_many_O_each_metal_has)": "Ga at 1.95 Å (4 O), Zn at 2.02 Å (5 O), Zn at 2.11 Å (4 O), Zn at 2.24 Å (4 O)", "from_the_defect_Å": 1.94, "in_the_perfect_film": "Ga at 1.82 Å (4 O), Ga at 1.84 Å (4 O), Zn at 2.10 Å (5 O)", "moved_from_there_Å": 1.43, "spin_in_s,_p_and_d": {"r²SCAN": "0.008 0.124 0.000", "LAK": "0.009 0.126 0.000", "HSE06": "0.009 0.122 0.000"}, "isotropic_coupling_MHz": {"r²SCAN": -71, "LAK": -78, "HSE06": -71}, "principal_values_MHz": {"r²SCAN": [-47, -48, -119], "LAK": [-55, -56, -123], "HSE06": [-47, -48, -119]}}, {"nucleus": "⁶⁹Ga of atom 21", "neighbours": "O at 1.87, 1.89, 1.95 and 2.00 Å; nearest metal Ga at 2.68 Å", "from_the_defect_Å": 3.56, "in_the_perfect_film": "O at 1.83, 1.84, 1.85 and 1.89 Å; nearest metal Ga at 2.96 Å", "moved_from_there_Å": 0.27, "spin_in_s,_p_and_d": {"r²SCAN": "0.018 0.036 0.018", "LAK": "0.017 0.035 0.017", "HSE06": "0.020 0.039 0.019"}, "isotropic_coupling_MHz": {"r²SCAN": 330, "LAK": 306, "HSE06": 355}, "principal_values_MHz": {"r²SCAN": [298, 301, 390], "LAK": [272, 274, 374], "HSE06": [322, 324, 420]}}, {"nucleus": "¹⁷O of atom 98", "neighbours_(and_how_many_O_each_metal_has)": "Ga at 1.83 Å (4 O), Ga at 2.00 Å (4 O), In at 2.22 Å (6 O)", "from_the_defect_Å": 5.35, "in_the_perfect_film": "Ga at 1.83 Å (4 O), Ga at 1.89 Å (4 O), In at 2.25 Å (6 O)", "moved_from_there_Å": 0.12, "spin_in_s,_p_and_d": {"r²SCAN": "0.004 0.052 0.000", "LAK": "0.004 0.053 0.000", "HSE06": "0.005 0.051 0.000"}, "isotropic_coupling_MHz": {"r²SCAN": -38.7, "LAK": -40.4, "HSE06": -38.3}, "principal_values_MHz": {"r²SCAN": [-28.1, -28.3, -59.5], "LAK": [-30.3, -30.8, -60.2], "HSE06": [-28.0, -28.1, -58.9]}}, {"nucleus": "⁶⁷Zn of atom 57", "neighbours": "O at 1.95, 1.97, 2.08 and 2.11 Å; nearest metal Zn at 2.77 Å", "from_the_defect_Å": 2.52, "in_the_perfect_film": "O at 2.00, 2.01, 2.01 and 2.19 Å; nearest metal Zn at 2.68 Å", "moved_from_there_Å": 0.37, "spin_in_s,_p_and_d": {"r²SCAN": "0.002 0.004 0.004", "LAK": "0.002 0.004 0.004", "HSE06": "0.002 0.004 0.003"}, "isotropic_coupling_MHz": {"r²SCAN": 10.4, "LAK": 10.1, "HSE06": 9.0}, "principal_values_MHz": {"r²SCAN": [8.9, 9.4, 12.9], "LAK": [8.6, 9.1, 12.7], "HSE06": [7.8, 8.0, 11.1]}}, {"nucleus": "⁶⁷Zn of atom 47", "neighbours": "O at 1.85, 1.93, 1.95 and 2.00 Å; nearest metal Zn at 2.82 Å", "from_the_defect_Å": 5.89, "in_the_perfect_film": "O at 1.88, 1.93, 1.95 and 2.00 Å; nearest metal In at 2.83 Å", "moved_from_there_Å": 0.14, "spin_in_s,_p_and_d": {"r²SCAN": "0.002 0.003 0.002", "LAK": "0.002 0.003 0.002", "HSE06": "0.002 0.003 0.001"}, "isotropic_coupling_MHz": {"r²SCAN": 10.5, "LAK": 10.0, "HSE06": 9.7}, "principal_values_MHz": {"r²SCAN": [9.4, 9.8, 12.2], "LAK": [9.0, 9.3, 11.7], "HSE06": [8.9, 9.1, 11.2]}}], "ESR_pattern's_standard_deviation_mT": {"whole": {"r²SCAN": 88.7, "LAK": 93.8, "HSE06": 93.1}, "without_the_nucleus_that_adds_most": {"r²SCAN": 13.5, "LAK": 12.5, "HSE06": 14.5}}, "run_times": ["r²SCAN single point with spin, and hyperfine couplings, in VASP (154 atoms): 1,146 s on 16 vCPUs (Intel Xeon).", "LAK single point with spin, and hyperfine couplings, in VASP (154 atoms): 1,062 s on 16 vCPUs (AMD EPYC).", "HSE06 single point with spin, and hyperfine couplings, in VASP (154 atoms): 3,745 s on 32 vCPUs (AMD EPYC)."]}